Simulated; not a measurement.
{"formula": "BaGd2CuO5", "space_group": "Pnma", "property": "cell", "units": {"volume": "Å³ per atom", "a": "Å", "b": "Å", "c": "Å"}, "notes": ["A calculated cell leaves out zero-point and thermal expansion, unless its method names them.", "The starting structure is a calculated one from the Materials Project, with 36 atoms in the primitive cell.", "The ground states with a U are in r²SCAN+U (U = 3 eV on Cu).", "Each ground state has the lowest of a few collinear magnetic orders, which needn't be the real crystal's.", "A method without structure_from relaxed the crystal itself. Its time sums all of its runs on this crystal, with any search of magnetic orders. A method with structure_from starts from that ground state, whose runs its time leaves out, and so does one with relaxed_again_from, which then relaxes the crystal by its own method. Runs on elements and free atoms, which many crystals share, are mostly left out too. Machines differ, so like runs' times can differ severalfold. K-points are counted before symmetry."], "calculated": {"the local density approximation": [{"method": "LDA", "program": "dft", "values": {"volume": 13.3, "a": 12.05, "b": 5.611, "c": 7.084}, "magnetic_order": "antiferromagnetic", "vCPU_hours": 16, "longest_run": "LDA single point with band energies (36 atoms, 96 k-points, bands at 88 k-points, spin-polarised): 1.9 min on 16 vCPUs (AMD EPYC)"}], "GGAs": [{"method": "BLYP", "program": "dft", "values": {"volume": 15.12, "a": 12.498, "b": 5.825, "c": 7.475}, "magnetic_order": "antiferromagnetic", "vCPU_hours": 8.7, "longest_run": "BLYP single point (36 atoms, 16 k-points, spin-polarised): 2.6 min on 4 vCPUs (Intel Xeon)"}, {"method": "PBE", "program": "dft", "values": {"volume": 14.47, "a": 12.356, "b": 5.757, "c": 7.325}, "magnetic_order": "antiferromagnetic", "vCPU_hours": 9.7, "longest_run": "PBE single point (36 atoms, 16 k-points, spin-polarised): 2.6 min on 4 vCPUs (Intel Xeon)"}, {"method": "PBEsol", "program": "dft", "values": {"volume": 13.79, "a": 12.187, "b": 5.676, "c": 7.177}, "magnetic_order": "antiferromagnetic", "vCPU_hours": 18, "longest_run": "PBEsol single point with band energies (72 atoms, 108 k-points, bands at 47 k-points, spin-polarised): 3.9 min on 16 vCPUs (AMD EPYC)"}, {"method": "revPBE", "program": "dft", "values": {"volume": 14.85, "a": 12.444, "b": 5.798, "c": 7.41}, "magnetic_order": "antiferromagnetic", "vCPU_hours": 9.8, "longest_run": "revPBE single point (36 atoms, 24 k-points, spin-polarised, light settings): 2.6 min on 4 vCPUs (Intel Xeon)"}, {"method": "RPBE", "program": "dft", "values": {"volume": 15.0, "a": 12.479, "b": 5.812, "c": 7.444}, "magnetic_order": "antiferromagnetic", "vCPU_hours": 9.0, "longest_run": "RPBE single point (36 atoms, 24 k-points, spin-polarised, light settings): 2.4 min on 4 vCPUs (Intel Xeon)"}], "GGAs with dispersion forces": [{"method": "PBE+D3", "program": "dft", "values": {"volume": 14.08, "a": 12.267, "b": 5.715, "c": 7.229}, "magnetic_order": "antiferromagnetic", "vCPU_hours": 12, "longest_run": "PBE+D3 single point with band energies (36 atoms, 105 k-points, bands at 43 k-points, spin-polarised): 5.9 min on 16 vCPUs (Intel Xeon)"}, {"method": "revPBE+D3", "program": "dft", "values": {"volume": 14.08, "a": 12.271, "b": 5.72, "c": 7.224}, "magnetic_order": "antiferromagnetic", "vCPU_hours": 12, "longest_run": "revPBE+D3 single point (72 atoms, 48 k-points, spin-polarised): 4.2 min on 16 vCPUs (Intel Xeon)"}], "meta-GGAs": [{"method": "r²SCAN", "program": "dft", "values": {"volume": 14.13, "a": 12.281, "b": 5.721, "c": 7.239}, "magnetic_order": "antiferromagnetic", "vCPU_hours": 15, "longest_run": "r²SCAN single point (36 atoms, 96 k-points, spin-polarised): 2.4 min on 16 vCPUs (Intel Xeon)"}, {"method": "r²SCAN+D3", "program": "dft", "values": {"volume": 13.95, "a": 12.24, "b": 5.703, "c": 7.197}, "magnetic_order": "antiferromagnetic", "vCPU_hours": 12, "longest_run": "r²SCAN+D3 single point (36 atoms, 80 k-points, spin-polarised): 4.3 min on 16 vCPUs (Intel Xeon)"}, {"method": "r²SCAN+D4", "program": "dft", "values": {"volume": 14.01, "a": 12.253, "b": 5.709, "c": 7.213}, "magnetic_order": "antiferromagnetic", "vCPU_hours": 14, "longest_run": "r²SCAN+D4 single point (36 atoms, 16 k-points, spin-polarised): 3.1 min on 4 vCPUs (Intel Xeon)"}, {"method": "r²SCAN+rVV10", "program": "dft", "values": {"volume": 13.95, "a": 12.24, "b": 5.703, "c": 7.193}, "magnetic_order": "antiferromagnetic", "vCPU_hours": 12, "longest_run": "r²SCAN+rVV10 single point (36 atoms, 80 k-points, spin-polarised): 3.7 min on 16 vCPUs (Intel Xeon)"}], "functionals with a Hubbard U": [{"method": "r²SCAN+U", "program": "dft", "values": {"volume": 14.15, "a": 12.294, "b": 5.725, "c": 7.236}, "magnetic_order": "antiferromagnetic", "vCPU_hours": 9.6, "longest_run": "r²SCAN+U single point with band energies (36 atoms, 105 k-points, bands at 67 k-points, spin-polarised): 3.3 min on 16 vCPUs (AMD EPYC)"}], "hybrid functionals": [{"method": "B3LYP", "program": "dft", "values": {"volume": 14.67, "a": 12.402, "b": 5.772, "c": 7.377}, "magnetic_order": "antiferromagnetic", "vCPU_hours": 36, "longest_run": "B3LYP single point (36 atoms, 18 k-points, spin-polarised): 11 min on 32 vCPUs (AMD EPYC)"}, {"method": "HSE06", "program": "dft", "values": {"volume": 14.14, "a": 12.288, "b": 5.713, "c": 7.252}, "magnetic_order": "antiferromagnetic", "vCPU_hours": 37, "longest_run": "r²SCAN single point with band energies (36 atoms, 105 k-points, bands at 86 k-points, spin-polarised): 11 min on 16 vCPUs (AMD EPYC)"}, {"method": "HSE06+D3", "program": "dft", "values": {"volume": 13.65, "a": 12.164, "b": 5.658, "c": 7.138}, "magnetic_order": "antiferromagnetic", "vCPU_hours": 31, "longest_run": "HSE06+D3 single point (36 atoms, 18 k-points, spin-polarised): 10 min on 32 vCPUs (Intel Xeon)"}, {"method": "HSEsol", "program": "dft", "values": {"volume": 13.71, "a": 12.174, "b": 5.66, "c": 7.16}, "magnetic_order": "antiferromagnetic", "vCPU_hours": 104, "longest_run": "HSEsol relaxation (36 atoms, 18 k-points, spin-polarised, 7 steps): 48 min on 32 vCPUs (Intel Xeon)"}, {"method": "PBE0", "program": "dft", "values": {"volume": 14.14, "a": 12.284, "b": 5.714, "c": 7.254}, "magnetic_order": "antiferromagnetic", "vCPU_hours": 39, "longest_run": "PBE0 single point (36 atoms, 18 k-points, spin-polarised): 13 min on 32 vCPUs (Intel Xeon)"}, {"method": "r²SCAN0", "program": "dft", "values": {"volume": 14.0, "a": 12.268, "b": 5.7, "c": 7.206}, "magnetic_order": "antiferromagnetic", "vCPU_hours": 39, "longest_run": "r²SCAN0 single point (36 atoms, 18 k-points, spin-polarised): 14 min on 32 vCPUs (AMD EPYC)"}, {"method": "r²SCANh", "program": "dft", "values": {"volume": 14.07, "a": 12.272, "b": 5.71, "c": 7.227}, "magnetic_order": "antiferromagnetic", "vCPU_hours": 33, "longest_run": "r²SCANh single point (36 atoms, 18 k-points, spin-polarised): 8.0 min on 32 vCPUs (AMD EPYC)"}]}}